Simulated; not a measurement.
{"formula": "Ca5Mn4O9", "space_group": "Cm", "property": "effective masses", "method": {"name": "r²SCAN+U without spin–orbit coupling or phonons, as the bare bands' conductivity masses, averaged over each edge's carriers at 300 K", "program": "The DFT code and BoltzTraP2 26.3.1"}, "notes": ["A carrier's mass is the harmonic mean over directions.", "The distance to the next band is the least at one k-point, among the states within 0.1 eV of the edge.", "The masses are averaged over magnetic domains.", "The moments are held in their order, which a real crystal may have lost at 300 K. Another order, even of nearly the same energy, can halve or double a heavy mass.", "These masses can depend strongly on the U, and with the same U two codes differed by a quarter in one of our tests. Real carriers in such a crystal may hop as small polarons, which are left out.", "The remaining notes are on the crystal's structure and ground state.", "In our tests on oxides of divalent Mn or Ni, the gap in r²SCAN with a U was mostly too narrow, by up to 1.8 eV.", "r²SCAN+U can choose the wrong magnetic order, or give one to a crystal that really has none."], "caution": "Some of these results are doubtful; see the notes after them.", "structure": {"cell": {"a": 16.954, "b": 3.294, "c": 9.803, "beta": 124.84}, "sites": [["Ca", "2a", 0, 0, 0], ["Ca", "2a", 0.0027, 0, 0.6564], ["Ca", "2a", 0.329, 0, 0.6568], ["Ca", "2a", 0.3363, 0, 0.3228], ["Ca", "2a", 0.6696, 0, 0.9913], ["Mn", "2a", 0.0041, 0, 0.326], ["Mn", "2a", 0.3332, 0, 0.9908], ["Mn", "2a", 0.6665, 0, 0.6558], ["Mn", "2a", 0.6675, 0, 0.3265], ["O", "2a", 0.163, 0, 0.486], ["O", "2a", 0.1682, 0, 0.1654], ["O", "2a", 0.171, 0, 0.8208], ["O", "2a", 0.5008, 0, 0.826], ["O", "2a", 0.5024, 0, 0.1696], ["O", "2a", 0.5061, 0, 0.4901], ["O", "2a", 0.829, 0, 0.8291], ["O", "2a", 0.8309, 0, 0.4879], ["O", "2a", 0.838, 0, 0.1529]], "relaxed_in": "r²SCAN+U (U = 1.7 eV on Mn)", "starting_structure": "a calculated one from the Materials Project"}, "values": {"electron_mass_mₑ": 0.42, "electron_masses_by_direction_mₑ": {"along b": 0.41, "at 22° from the normal to the ab plane": 0.41, "at 22° from a": 0.44}, "electron_density_of_states_mass_mₑ": 0.41, "effective_density_of_conduction_states_at_300_K_per_cm3": 6.5e+18, "distance_to_the_next_conduction_band_of_its_spin_eV": 0.27, "hole_mass_mₑ": 13, "hole_masses_by_direction_mₑ": {"along b": 6.9, "along c": 19, "normal to the bc plane": 29}, "hole_density_of_states_mass_mₑ": 11, "effective_density_of_valence_states_at_300_K_per_cm3": 9.3e+20, "distance_to_the_next_valence_band_of_its_spin_eV": 0.01}, "ground_state": {"method": "r²SCAN+U", "program": "dft", "energy_above_hull_meV_per_atom": 24, "magnetic_order": "antiferromagnetic"}, "notes_on_the_results": {"notes": ["The magnetic cell is twice as large as the crystal's primitive cell. That folds the bands, so the next band can be the same one, brought from another wavevector."], "on_the_method": {"known_error": "We have no test on magnets or on bands as narrow as its holes', whose masses depend strongly on the functional and the U, and whose real carriers often hop as small polarons."}}, "run_times": {"this_property": ["r²SCAN+U single point with band energies, 8 runs (36 atoms, 96 k-points, spin-polarised): from 4.7 min (bands at 71 k-points) to 17 min (bands at 160 k-points) on 16 vCPUs, summing to 92 min.", "BoltzTraP2, band interpolation and Boltzmann transport (36 atoms, 20 bands, 519 irreducible k-points): 9 s on 4 vCPUs (Intel Xeon).", "Together these used 25 vCPU-hours."]}}